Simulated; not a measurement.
{"formula": "Zn2OSe", "space_group": "I-42d", "property": "large polarons", "method": {"name": "r²SCAN, by Fröhlich's model and Feynman's solution of it, from the band masses, the Born charges and the vibrations at Γ", "program": "dft", "known_error": "In our tests on six simple semiconductors and halides, the electrons' coupling lay within 20% of the value that follows from measurements in five (listed by Devreese, arXiv:cond-mat/0004497) and was half of it in CuCl (whose measured phonon we took from memory), and holes, edges of d or f bands and compounds of Pb, Bi or Po weren't tested."}, "notes": ["Spin–orbit coupling is left out. Where an edge is made of the levels of Se, other than s levels, it can change that carrier's mass severalfold, and the other values change with the mass.", "Masses are in electron masses, at the polar phonons' energy from each band edge, and α is the Fröhlich coupling. The model leaves out short-range forces, which can trap a carrier whatever its α.", "The remaining notes are on the crystal's structure and ground state.", "The gap of an oxide of Zn, Cd, In or tetravalent Sn in r²SCAN is often half the real one."], "caution": "Some of these results are doubtful; see the notes after them.", "structure": {"cell": {"a": 5.092, "c": 10.129}, "sites": [["Zn", "8d", 0.176, 0.25, 0.125], ["O", "4a", 0, 0, 0], ["Se", "4b", 0, 0, 0.5]], "relaxed_in": "r²SCAN", "starting_structure": "a calculated one from the Alexandria database"}, "values": {"electron_frohlich_coupling": 0.474, "electron_polaron_binding_meV": 23, "electron_polaron_mass_m_e": 0.15, "hole_frohlich_coupling": 2.24, "hole_polaron_binding_meV": 110, "hole_polaron_mass_m_e": null, "mean_longitudinal_polar_phonon_meV": 47}, "ground_state": {"method": "r²SCAN", "program": "dft", "energy_above_hull_meV_per_atom": 102, "magnetic_order": "none"}, "notes_on_the_results": {"notes": ["ε∞ is 6.06 and ε₀ is 11.1, and 1/ε∞ − 1/ε₀, as a mean over directions, is 0.0752. The longitudinal polar modes that screen most lie between 29 and 61 meV.", "Electrons, at Γ: the conductivity mass is 0.14, and α uses ⟨√m⟩² = 0.13. Summed over the polar modes, α is 0.47, and with a mean phonon of 47 meV the length √(ħ/2mω) is 24.4 Å. The polaron is bound by 22.7 meV, and its mass is 0.15.", "Holes, at Γ: the conductivity mass is 1.8, and α uses ⟨√m⟩² = 2.9. Summed over the polar modes, α is 2.24, and with a mean phonon of 47 meV the length √(ħ/2mω) is 5.3 Å. The polaron is bound by 110 meV, and its mass is 3.5. With the band's anisotropy, the coupling adds to the polaron's mass, to first order, as α = 3.51 would in a round band. By direction and band, the masses run from about 0.14 to 11 or more, so one mass stands for them only roughly. So heavy a carrier, with so short a length, may really be a small polaron, which this model doesn't describe. The band is no ellipsoid, and by a rough estimate its warping could change the polaron's mass by over a fifth. So the polaron's mass counts as no value.", "Each band within 0.12 eV of an edge is calculated out to 0.4 Å⁻¹ from it, and interpolated smoothly between the calculated directions. The conductivity mass is from the carriers' mean squared speed in those bands, by Boltzmann's weights. Their kT is set to two fifths of the phonons' energy, so that a parabolic band's current would be carried at that energy.", "For the coupling and the range of masses, a band is taken as a parabola in each direction, which understates α and the polaron's mass where it flattens further out. Where it doesn't reach the phonons' energy, the parabola is fitted where it comes nearest to that, and is rough. In the coupling, a split-off band counts by its Boltzmann factor at 300 K, or is left out if it's over 0.04 eV away and flat in some direction. A polaron's mass is the conductivity mass times the factor that Feynman's whole solution gives for the ellipsoid that best fits its band.", "With so narrow a calculated gap, ε∞ and a light band's mass can be far off, and the polarons' values with them."]}, "run_times": {"this_property": ["r²SCAN DFPT Γ-point phonons, permittivity and Born charges with their ground state (8 atoms, 200 k-points, 10×10×10 k-mesh for the density and further k-points of its own for the field's response): 52 s on 16 vCPUs (AMD EPYC).", "r²SCAN single point with band energies (8 atoms, 75 k-points, bands at 49 k-points): 9 s on 4 vCPUs (AMD EPYC).", "r²SCAN single point with band energies (8 atoms, 75 k-points, bands at 169 k-points): 49 s on 4 vCPUs (Intel Xeon).", "Together these used 18 vCPU-minutes."]}}